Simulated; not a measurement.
{"formula": "Y2ZnO4", "space_group": "C2/m", "property": "point defect", "of": {"defect": "N on O's site", "site": ["O", "4i", 0.2548, 0, 0.3677]}, "method": {"name": "r²SCAN supercell at one k-point, searched from several starting structures in PBEsol, relaxed in VASP, given its energies by single points in our DFT code, corrected for its size, and set against HSE06's band edges", "program": "VASP 6.6.1 for the supercells' structures, with our DFT code for their energies, our DFT code for the band edges and the permittivity, our DFT code for the search for higher spins, and pydefect 0.10.1 for the correction", "known_error": "Twenty-four acceptors' levels were 0.26 eV from measured ones on average, and mostly too deep; formation energies were 0.5 eV off for Schottky and Frenkel pairs, nearly all in halides, and a like calculation of neutral oxygen vacancies was 0.8 eV off. All those tests but the oxygen vacancies' had VASP's energies for the supercells, and not our DFT code's. For those energies the cells weren't relaxed again in our DFT code, which would usually change the energies only slightly. A capture's relaxation and emission peak are more sensitive to that."}, "notes": ["The remaining notes are on the crystal's structure and ground state.", "The gap in r²SCAN is typically 20 to 30% too narrow, by our tests."], "caution": "Some of these results are doubtful; see the notes after them.", "values": {"host_band_gap_eV": 4.63, "stable_charges": null, "transition_levels": [{"charges": "+3/+2", "above_valence_band_eV": null, "below_conduction_band_eV": null}, {"charges": "+2/+1", "above_valence_band_eV": null, "below_conduction_band_eV": null}, {"charges": "+1/0", "above_valence_band_eV": null, "below_conduction_band_eV": null}, {"charges": "0/-1", "above_valence_band_eV": null, "below_conduction_band_eV": null}], "formation_energy_with_fermi_level_at_valence_band_top_eV": {"+3": null, "+2": null, "+1": null, "0": 2.89, "-1": 4.63}, "formation_energy_with_fermi_level_in_mid_gap_eV": 2.31, "growth_for_these_energies": {"favours_the_defect": "most", "chemical_potentials_from_elements_at_0_K_eV": {"N": -1.03, "O": -3.27}, "in_equilibrium_with": ["the phases into which the crystal would decompose, in its place", "N₂ gas at 1000 K and 1 bar", "elemental Zn", "solid ZnO from the Materials Project"]}, "unpaired_electrons": {"+3": null, "+2": null, "+1": 0, "0": 1, "-1": 0}, "capture_of_a_carrier": {"charge_before": 0, "captures": "electron", "zero_phonon_line_eV": 2.89, "relaxation_energy_eV": null, "mean_phonon_energy_meV": null, "huang_rhys_factor": null, "classical_barrier_to_nonradiative_capture_eV": null, "emission_peak_if_radiative_eV": null, "emission_width_at_300_K_eV": null}}, "structure": {"cell": {"a": 13.357, "b": 3.541, "c": 9.724, "beta": 121.08}, "sites": [["Y", "4i", 0.1132, 0, 0.4517], ["Y", "4i", 0.3433, 0, 0.1874], ["Zn", "4i", 0.349, 0, 0.7898], ["O", "4i", 0.0809, 0, 0.6544], ["O", "4i", 0.2548, 0, 0.3677], ["O", "4i", 0.298, 0, 0.9326], ["O", "4i", 0.4546, 0, 0.7211]], "relaxed_in": "r²SCAN", "starting_structure": "a guess, made by putting other elements into another crystal's structure, and relaxing or resizing it with learned potentials"}, "ground_state": {"method": "r²SCAN", "program": "our DFT code", "energy_above_hull_meV_per_atom": 63, "magnetic_order": "none"}, "notes_on_the_results": {"notes": ["Charges from +3 to −1 were calculated, in a supercell of 70 atoms whose images lie 9.7 Å apart. There, at one mean-value k-point, away from Γ, VASP relaxed 24 defect structures with PBEsol, and then, with r²SCAN, the best at each charge that the defect held. A relaxation stops, often at its first step in the second functional, once it is predicted to gain under 4 meV more in the first or 8 meV in the second, and that gain is counted. One that runs out of steps may have up to 50 meV left. The size correction (after Kumagai and Oba) uses a static permittivity of 11 to 25 by axis. Of three sites it is on the one that is lowest at a charge of −1, by 0.44 and 1.20 eV in PBEsol. Its other charges were started only there, and on another site its levels may differ. Of the four sites that O has, only three were calculated.", "Aligned by the mean electrostatic potential, HSE06's valence-band top lies 0.76 eV below r²SCAN's, and its conduction-band bottom 0.33 eV above r²SCAN's, whose gap is 3.53 eV with the supercell's settings. Unless it is said below, a deep level stays put while those edges move, so its depth changes by that edge's shift.", "The formation energies and levels are from single points in our DFT code with r²SCAN, at the same k-point, on the structures that VASP relaxed: the perfect cell's and the defect's at charges of +3, +2, +1, 0 and −1. The elements' energies are our DFT code's too, as the chemical potentials are. The structures, the spins, the orbitals that decide which states count and the relaxation that follows a capture are VASP's. So are r²SCAN's own gap and band edges above, and the energy by which the perfect crystal traps a carrier, which therefore compares only roughly with the energies here.", "At a charge of −1, it has 2 Zn at 2.07 Å and 4 Y at 2.44 to 2.51 Å, where O had 2 Zn at 2.28 Å and 4 Y at 2.42 to 2.57 Å. At a charge of 0, with one unpaired electron and 68% of the atoms' spin on one N, it has 2 Zn at 2.10 Å and 4 Y at 2.51 to 2.64 Å, where O had 2 Zn at 2.28 Å and 4 Y at 2.42 to 2.57 Å. At a charge of +2, with one unpaired electron and 76% of the atoms' spin on one N and one O, it has 1 O at 1.39 Å, 1 Zn at 2.25 Å and 4 Y at 2.56 to 2.68 Å, where O had 2 Zn at 2.28 Å and 4 Y at 2.42 to 2.57 Å (of which 1 Zn is now 2.60 Å away), and one O atom has moved 1.6 Å towards the defect's site. At a charge of +3, with two unpaired electrons and 82% of the atoms' spin on one N and one O, it has 1 O at 1.28 Å, 1 Zn at 2.34 Å and 1 Y at 2.50 Å, where O had 2 Zn at 2.28 Å and 4 Y at 2.42 to 2.57 Å (of which 3 Y are now 2.71 to 2.92 Å away and 1 Zn is now 2.57 Å away), and one O atom has moved 1.9 Å towards the defect's site.", "These energies put the crystal 63 meV per atom above its competing phases of other formulas, so it is taken as level with them, which narrows the chemical potentials' range or fixes them.", "Where a closed shell's last filled and first empty orbitals lay close in energy and were at least partly localised, our DFT code relaxed it in r²SCAN both without spin and as a triplet. For the charge of +3, where they lay 0.16 eV apart, the triplet was then relaxed in VASP too, and there it lies 0.91 eV lower than the closed shell, and so takes its place. No state with opposed spins and no net moment was sought.", "At a charge of 0 the defect can capture an electron from the conduction-band bottom, which frees 2.89 eV. The energy that the atoms then give to phonons is too sensitive to the small forces that were left on the initial structure, so it isn't given, and nor is what follows from it. Any error in HSE06's gap passes into these energies. The electron is taken from its band's edge, though by this method it first traps itself in this crystal, by 0.98 eV, which would lower the zero-phonon line by as much.", "At a charge of −1 at least one starting structure didn't settle, or rearranged the whole cell, and is left out.", "The closed shell at a charge of +1 came out unstable beside a stable open one, from whose structure it wasn't started. So a lower form or spin of it may have been missed, and its energy and levels aren't settled.", "These numbers aren't settled, and are only for information. With the Fermi level at the valence-band top, the formation energy came out at 1.61 eV at a charge of +1.", "N₂ and O₂ are taken as no richer than at 1000 K and 1 bar, and all else is at 0 K. With the Fermi level near enough to the valence-band top its energy is below zero, so it would form until it had pushed the Fermi level back. No growth is in equilibrium with so unstable a crystal. Its own atoms' chemical potentials are on average 0.06 eV higher than those that are used, and one element's may be many times that, which would shift the formation energies, but not the levels.", "Its structure at a charge of +1 isn't described here, and may differ by bonds that are broken or made. No charge more positive than +3 was calculated, though it may reach one, so a level may be missing, and the formation energy too high. Each charge's spin was chosen at a k-point that splits degenerate levels, and in PBEsol unless another came close there or a triplet was run as above, so a higher one may be the true one. Only the nearest neighbours are listed, so longer bonds may be left out. HSE06 often makes so wide a gap too narrow, by a few tenths of an eV or, in the widest, by over 2 eV, so levels may lie further from one edge or both than is given, and one just inside the true gap may be missed. The edges' error also passes into the formation energies of charged states, and of those with a shallow or localised carrier.", "With two or more holes, this defect may have a lower structure than the search found, since the atoms around it can then bond or move in more ways than were tried. So the values that this is likeliest to change aren't given, and the others are for the structures that were found."]}, "run_times": {"this_property": ["Our DFT code, r²SCAN single point (14 atoms, 54 k-points): 9 s on 4 vCPUs (Intel Xeon).", "Our DFT code, HSE06 single point with band energies (14 atoms, 36 k-points, bands at 2 k-points): 43 s on 16 vCPUs (Intel Xeon).", "Our DFT code, r²SCAN single point with band energies (14 atoms, 108 k-points, bands at 4 k-points): 16 s on 4 vCPUs (Intel Xeon).", "Our DFT code, r²SCAN DFPT Γ-point phonons, permittivity and Born charges with their ground state (14 atoms, 54 k-points, further k-points of its own for the field's response): 34 s on 16 vCPUs (AMD EPYC).", "pydefect, finite-size charge corrections, 29 runs: 2 to 4 s each on 4 vCPUs, summing to 80 s.", "Our DFT code, r²SCAN relaxation of a supercell's atoms, to compare its spins, 2 runs (70 atoms, 1 k-point): 2.7 min (3 steps) and 8.3 min (spin-polarised, 5 steps) on 4 vCPUs (Intel Xeon).", "Our DFT code, r²SCAN single point, 6 runs (70 atoms, 1 k-point): from 24 s (charged cell) to 58 s (spin-polarised) on 4 vCPUs (Intel Xeon), summing to 4.2 min.", "Its runs, timed or not, include those on the perfect crystal, and any on an element, but not those behind its hull of competing phases."]}}